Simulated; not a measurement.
{"formula": "NaGdSe2", "space_group": "R-3m", "property": "Mössbauer parameters", "of": {"nucleus": "155Gd"}, "method": {"name": "r²SCAN+rVV10", "program": "dft", "known_error": "In our tests its isomer shifts missed 17 measured ones by 0.02 mm/s on average, of a range of 0.7."}, "notes": ["The parameters are for atoms at rest. Velocities are for the γ ray of 86.5 keV. The coupling is eQVzz, for the ground level's tabulated quadrupole moment Q of +1270 mb (Stone, IAEA, INDC(NDS)-0833, 2021).", "The isomer shift is against a source in SmPd₃, from the density at the nucleus by a straight line that is fitted to the measured shifts of 17 sites. Thirteen of those sites are in closely related silicides, and none is in an oxide. In our tests on three metals, Vzz was 0.4 to 1.6 times the measured one.", "Spin–orbit coupling is left out, which can move the gradients at and beside Gd. In our tests it moved some heavy elements' by next to nothing, and Bi's in Bi₂Se₃ by over half.", "The gradients are those of the magnetic state, whose order, uneven filling of the orbitals or slight distortion can give a site a gradient or an asymmetry that the structure's symmetry forbids.", "The remaining notes are on the crystal's structure and ground state.", "The gap in r²SCAN+rVV10 is typically 20 to 30% too narrow, by our tests.", "r²SCAN+rVV10 can choose the wrong magnetic order, or give one to a crystal that really has none."], "structure": {"cell": {"a": 4.155, "c": 20.582}, "sites": [["Na", "3a", 0, 0, 0], ["Gd", "3b", 0, 0, 0.5], ["Se", "6c", 0, 0, 0.2451]], "relaxed_in": "r²SCAN+rVV10", "starting_structure": "a calculated one from the Materials Project"}, "values": {"sites": {"Gd": {"isomer_shift_mm_per_s": 0.51, "quadrupole_coupling_mm_per_s": 0.86, "Vzz_1e21_V_per_m2": 1.95, "asymmetry": 0.03, "Vzz_axis": "along c"}}}, "ground_state": {"method": "r²SCAN+rVV10", "program": "dft", "energy_above_hull_meV_per_atom": 0, "magnetic_order": "antiferromagnetic"}, "notes_on_the_results": {"notes": ["No hyperfine field is given, since in our tests at Eu and Gd its contact part was 3 to 8 times the whole measured field."]}, "run_times": {"this_property": ["r²SCAN+rVV10 single point with electric field gradients (8 atoms, 196 k-points, spin-polarised): 16 s on 16 vCPUs (AMD EPYC)."]}}